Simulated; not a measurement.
{"formula": "La2MgS3", "space_group": "P-3m1", "property": "relaxed structure and formation energy", "method": {"name": "r²SCAN", "program": "dft", "known_error": "On compounds other than oxides and halides in our tests, it missed measured formation enthalpies by 0.06 eV per atom and volumes by 1.6% on average. Its competing phases and elements may have used any of our builds. Put on one zero, their energies agreed within 0.13 meV per atom in nine of ten, but about one magnetic run in fifty ended in another state."}, "notes": ["A learned potential took the relaxation's first steps, and DFT finished it. No distortion of lower symmetry was looked for, except any that an order of spins or orbitals brings, so the crystal may be unstable against one.", "The hull is built from a list of measured and predicted phases of these elements, in the same method. Most of those were relaxed by a learned potential and then loosely by DFT, which in a few left the potential's cell as it was.", "The states at the Fermi level are averaged over about 0.1 eV.", "A label such as S1 counts that element's sites, in the structure's order.", "Our list of phases has no other structure of this formula, so none was compared."], "values": {"formation_energy_eV_per_atom": -2.096, "energy_above_hull_meV_per_atom": 86, "cohesive_energy_eV_per_atom": 5.17, "band_gap_eV": 0.0, "states_at_fermi_level_per_eV_per_atom": 0.27, "unenhanced_sommerfeld_coefficient_mJ_per_K2_per_mol_of_atoms": 0.64, "density_g_per_cm3": 4.78, "volume_Å3_per_atom": 23.05, "magnetic_order": "none", "dimensions_of_bonding": 3, "is_polar": false, "nearest_neighbours_Å": {"Mg–S": 2.69, "La–S": 2.86}, "neighbours": {"La": "6 S (3 at 2.86 and 3 at 3.00 Å) [LaS₆ octahedron, angles 83 to 94°]", "Mg": "6 S at 2.69 Å [MgS₆ octahedron, angles 85 to 95°]", "S1": "6 La at 2.86 Å", "S2": "3 Mg at 2.69 Å and 3 La at 3.00 Å"}, "shortest_distances_of_other_pairs_Å": {"La–La": 3.98, "Mg–Mg": 3.98}, "lowest_mixture_of_other_formulas": [{"formula": "LaS", "space_group": "Fm-3m", "share_of_atoms": 0.667, "formation_energy_eV_per_atom": -2.435, "structure_is_from": "the Materials Project"}, {"formula": "MgS", "space_group": "Fm-3m", "share_of_atoms": 0.333, "formation_energy_eV_per_atom": -1.677, "structure_is_from": "the Materials Project"}], "energy_above_that_mixture_meV_per_atom": 86}, "structure": {"cell": {"a": 3.981, "c": 10.077}, "sites": [["La", "2d", "1/3", "2/3", 0.3311], ["Mg", "1a", 0, 0, 0], ["S", "1b", 0, 0, 0.5], ["S", "2d", "1/3", "2/3", 0.861]], "relaxed_in": "r²SCAN", "before_relaxation": {"source": "a calculated one from the Open Quantum Materials Database", "space_group": "P-3m1", "cell": {"a": 3.979, "c": 10.021}, "sites": [["La", "2d", "1/3", "2/3", 0.3313], ["Mg", "1a", 0, 0, 0], ["S", "1b", 0, 0, 0.5], ["S", "2d", "1/3", "2/3", 0.8606]]}}, "notes_on_the_results": {"notes": ["Through its 6 S, La shares edges with 9 La and 3 Mg, and corners with 3 La (La–S–La 180°) and 3 Mg. Through its 6 S, Mg shares edges with 6 La and 6 Mg, and corners with 6 La.", "The formation energy is relative to double hcp La, hcp Mg and orthorhombic S₈.", "No lower state came from starting with parallel spins.", "Its electrons could fill whole bands, but these overlap the next by at least 0.83 eV."]}, "run_times": {"relaxation_and_ground_state": ["The learned potential PET-MAD, first guess at the structure, which DFT may not use (6 atoms): 12 s on 4 vCPUs (AMD EPYC).", "r²SCAN single point, 5 runs (6 atoms): from 6 s (243 k-points, light settings) to 13 s (243 k-points, spin-polarised, light settings) on 4 vCPUs (AMD EPYC), summing to 48 s.", "r²SCAN relaxation (6 atoms, 400 k-points, 4 steps): 18 s on 4 vCPUs (AMD EPYC).", "r²SCAN single point with band energies (6 atoms, 400 k-points, bands at 235 k-points): 7 s on 16 vCPUs (AMD EPYC).", "Together these used 7.1 vCPU-minutes."]}}